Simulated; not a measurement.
{"formula": "C2H3CuN4", "space_group": "P2_1/c", "property": "effective masses", "method": {"name": "r²SCAN+rVV10 without spin–orbit coupling or phonons, as the bare bands' conductivity masses, averaged over each edge's carriers at 300 K", "program": "The DFT code and BoltzTraP2 26.3.1", "known_error": "We have no test on bands as narrow as its holes', whose masses depend strongly on the functional, and whose real carriers often hop as small polarons, while in our tests the electrons' masses of 12 semiconductors were 8% off HSE06's."}, "notes": ["The layers lie in the bc plane.", "A carrier's mass is the harmonic mean over directions.", "The distance to the next band is the least at one k-point, among the states within 0.1 eV of the edge.", "Values are capped at 50 mₑ. A heavier mass is only rough, and the interpolation's noise can make it far too light.", "Coordinates of k are in the reciprocal axes of the conventional cell.", "The remaining notes are on the crystal's structure and ground state.", "The gap in r²SCAN+rVV10 is typically 20 to 30% too narrow, by our tests."], "caution": "Some of these results are doubtful; see the notes after them.", "structure": {"cell": {"a": 3.427, "b": 10.279, "c": 10.35, "beta": 97.38}, "sites": [["Cu", "4e", 0.1331, 0.1153, 0.3918], ["C", "4e", 0.0484, 0.1209, 0.7762], ["C", "4e", 0.2535, 0.2462, 0.1451], ["N", "4e", 0.0335, 0.0582, 0.6642], ["N", "4e", 0.1651, 0.1457, 0.5772], ["N", "4e", 0.1814, 0.2445, 0.7701], ["N", "4e", 0.3865, 0.134, 0.0929], ["H", "4e", 0.0371, 0.5771, 0.6368], ["H", "4e", 0.472, 0.6529, 0.4853], ["H", "4e", 0.4399, 0.5819, 0.3387]], "relaxed_in": "r²SCAN+rVV10", "starting_structure": "a measured one from the Crystallography Open Database"}, "values": {"electron_mass_mₑ": 1.5, "electron_masses_by_direction_mₑ": {"along a": 0.92, "along b": 1.5, "normal to the ab plane": 5.2}, "electron_mass_within_layers_mₑ": 2.3, "electron_density_of_states_mass_mₑ": 2.7, "effective_density_of_conduction_states_at_300_K_per_cm3": 1.1e+20, "conduction_bottom_at": "near k = (0.49, 0, −0.61)", "distance_to_the_next_conduction_band_eV": 0.0, "hole_mass_mₑ": 3.1, "hole_masses_by_direction_mₑ": {"along c": 2.0, "along b": 2.1, "normal to the bc plane": "over 50"}, "hole_mass_within_layers_mₑ": 2.1, "hole_density_of_states_mass_mₑ": 6.9, "effective_density_of_valence_states_at_300_K_per_cm3": 4.5e+20, "valence_top_at": "zone-boundary point k = (0.5, 0, 0)", "distance_to_the_next_valence_band_eV": 0.1}, "ground_state": {"method": "r²SCAN+rVV10", "program": "dft", "energy_above_hull_meV_per_atom": 147, "magnetic_order": "none"}, "notes_on_the_results": {"notes": ["Holes, whose edge lies at the zone-boundary point k = (0.5, 0, 0): 2.03 mₑ along c, 2.11 along b and 210 normal to the bc plane, with a harmonic mean of 3.09. Within the layers the mass runs from 2.03 mₑ along c to 2.11 along b, with a harmonic mean of 2.07. Their density-of-states mass, with all bands and valleys, is 6.87 mₑ. At the edge's own wavevector, the next band lies 0.28 eV lower. Among the states within 0.1 eV of the edge, that vertical distance falls to about 0.10 eV.", "HSE06 puts the valence top at Γ, so the holes' masses may differ from these.", "The remaining notes are on the crystal's structure and ground state.", "Its volume ends 7% smaller than in the measured structure from which it began. The calculation leaves out thermal and zero-point expansion."]}, "run_times": {"this_property": ["r²SCAN+rVV10 single point with band energies, 7 runs (40 atoms, 28 k-points): from 6 s (bands at 1 k-point) to 32 s (bands at 320 k-points) on 16 vCPUs (AMD EPYC), summing to 2.4 min.", "BoltzTraP2, band interpolation and Boltzmann transport (40 atoms, 9 bands, 616 irreducible k-points): 30 s on 4 vCPUs (Intel Xeon).", "Together these used 40 vCPU-minutes."]}}